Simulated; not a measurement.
{"formula": "FeP2O6", "space_group": "C2/c", "property": "surface energy and band edges", "of": {"face": "(1 1 0)", "terminations": ["Fe, with Fe at 0.33 Å and O at 0.91 Å beneath it as cut", "Fe, with O at 0.91 Å beneath it as cut"]}, "method": {"name": "r²SCAN+U (U = 2.5 eV on Fe) on a slab", "program": "dft"}, "notes": ["The cut isn't flat, but goes round some atoms.", "The cut breaks 13.4 Fe–O (2.03 to 2.20 Å) bonds per nm², for the two new faces together.", "The slab's two sides differ, so its energy and stress are their means, and any pair of numbers is in the order of the terminations.", "In the slab, the orbitals that have a U started from the crystal's own filling. The free atoms were slightly shaken. The outer ions' other fillings weren't searched, and one may lie lower.", "The slab is bare and stoichiometric. A learned potential (PET-OMat) chose its cut and starting positions, from which r²SCAN+U relaxed it, with its middle held.", "The remaining notes are on the crystal's structure and ground state.", "In our tests on oxides, the gap in r²SCAN with a U missed measured ones by 0.5 eV on average, and was about as often too wide as too narrow.", "r²SCAN+U can choose the wrong magnetic order, or give one to a crystal that really has none."], "caution": "Some of these results are doubtful; see the notes after them.", "structure": {"cell": {"a": 11.972, "b": 8.397, "c": 9.97, "beta": 118.84}, "sites": [["Fe", "4c", 0.25, 0.25, 0], ["Fe", "4e", 0, 0.5501, 0.25], ["P", "8f", 0.0108, 0.2352, 0.4779], ["P", "8f", 0.1942, 0.0056, 0.6974], ["O", "8f", 0.0371, 0.3744, 0.4083], ["O", "8f", 0.0452, 0.2591, 0.9166], ["O", "8f", 0.0777, 0.113, 0.1548], ["O", "8f", 0.1401, 0.1362, 0.5644], ["O", "8f", 0.2029, 0.4197, 0.8187], ["O", "8f", 0.2273, 0.077, 0.8471]], "relaxed_in": "r²SCAN+U (U = 2.5 eV on Fe)", "starting_structure": "a measured one from the Crystallography Open Database", "slab": {"atoms": 144, "thickness_A": 13.1, "surface_cell": {"a": 9.97, "b": 14.07, "gamma": 107.3}}}, "values": {"mean_surface_energy_J_per_m2": null, "ionisation_energy_eV": null, "electron_affinity_eV": null}, "ground_state": {"method": "r²SCAN+U", "program": "dft", "energy_above_hull_meV_per_atom": 0, "magnetic_order": "antiferromagnetic"}, "notes_on_the_results": {"notes": ["Those differ slightly, which adds to the error of any difference between the runs, and can by itself fail a check.", "The slab, or the cell that it's set against, may not have kept the crystal's state of spins and orbitals, since the slab has under a quarter of that cell's gap. So its figures are unreliable, and none is given as a value."], "on_the_method": {"known_error": "None applies, since it gives no value."}}, "run_times": {"this_property": ["The learned potential PET-OMat, first guess at the structure, which DFT may not use (72 atoms): 15 s on 4 vCPUs (AMD EPYC).", "The learned potential PET-OMat, screening and relaxations of candidate slabs, 6 runs: from 12 s (at most 96 atoms) to 23 min (at most 200 atoms, 7 faces) on 16 vCPUs (AMD EPYC), summing to 51 min.", "r²SCAN+U single point, 11 runs (spin-polarised): from 27 s (72 atoms, 18 k-points) to 37 min (216 atoms, 6 k-points, cell with vacuum) on 16 vCPUs (AMD EPYC), summing to 1.9 h.", "r²SCAN+U relaxation in a fixed cell, 5 runs (spin-polarised): from 3.8 min (72 atoms, 18 k-points, 7 steps) to 32 min (144 atoms, 4 k-points, cell with vacuum, 17 steps) on 16 vCPUs (AMD EPYC), summing to 56 min.", "r²SCAN+U relaxation in a fixed cell (144 atoms, 12 k-points, spin-polarised, cell with vacuum, 7 steps): 29 min on 32 vCPUs (AMD EPYC).", "r²SCAN+U relaxation in a fixed cell, with its SCF unconverged, 2 runs (144 atoms, 4 k-points, spin-polarised, cell with vacuum): 22 to 24 min each on 32 vCPUs (AMD EPYC).", "r²SCAN+U relaxation in a fixed cell, 2 runs (144 atoms, 4 k-points, spin-polarised, cell with vacuum): 5.4 h (9 steps) and 6.8 h (33 steps) on 32 vCPUs.", "r²SCAN+U single point with band energies, 2 runs (72 atoms, bands at 1 k-point, spin-polarised): 24 s (8 k-points) and 26 s (12 k-points) on 16 vCPUs (AMD EPYC).", "HSE06 single point with band energies (72 atoms, 8 k-points, bands at 1 k-point, spin-polarised): 2.7 min on 32 vCPUs (AMD EPYC).", "Together these used 491 vCPU-hours.", "These runs were for 4 cuts of its faces together."]}}